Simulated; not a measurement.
{"formula": "Rb2Cu3HgF12", "space_group": "C2/m", "property": "band gap", "method": {"name": "HSE06, without phonons or spin–orbit coupling", "program": "dft", "known_error": "In our tests HSE06 and r²SCAN disagreed on which magnets are half-metals, as on Co₂MnSi and Co₂FeSi, and we have no test of one spin's gap against measurement."}, "notes": ["HSE06 exaggerates a metal's splitting of the spins, and can make a half-metal of one that really has no such gap, or no moments.", "The calculation keeps the crystal's symmetry, so it could miss a gap that needs orbitals or charges to order, or atoms to pair.", "The remaining notes are on the crystal's structure and ground state.", "A non-collinear magnetic order, of which none was calculated, may be lower.", "Without a U, r²SCAN can turn an insulating oxide or halide with moments into a metal.", "r²SCAN can give a metal moments that are too large, or that the real one lacks, and can choose the wrong order."], "caution": "The crystal's structure or ground state is in some doubt; see the notes after the results.", "values": {"band_gap_eV": 0.0, "gap_of_one_spin_eV": 2.05}, "structure": {"cell": {"a": 12.227, "b": 7.414, "c": 7.085, "beta": 123.81}, "sites": [["Rb", "4i", 0.3843, 0, 0.1075], ["Cu", "2a", 0, 0, 0], ["Cu", "4f", 0.25, 0.25, 0.5], ["Hg", "2c", 0, 0, 0.5], ["F", "4i", 0.1112, 0, 0.8978], ["F", "4i", 0.3017, 0, 0.5864], ["F", "8j", 0.0982, 0.1923, 0.2111], ["F", "8j", 0.1472, 0.2373, 0.6233]], "relaxed_in": "r²SCAN", "starting_structure": "a calculated one from the Alexandria database"}, "ground_state": {"method": "r²SCAN", "program": "dft", "energy_above_hull_meV_per_atom": 0, "band_gap_eV": 0.0, "band_gap_with_spin_orbit_eV": 0.0, "magnetic_order": "ferrimagnetic", "kind_of_order_is_decided_in_this_method": false}, "notes_on_the_results": {"notes": ["The bands touch, cross or nearly do, so any gap is under 0.05 eV.", "The band edges aren't followed once the gap has closed, so how far the bands overlap or have crossed is unknown.", "It is a half-metal in HSE06: the majority spin has a gap of 2.05 eV, with the Fermi level about 1.8 eV above the gap's lower edge.", "In r²SCAN it isn't a half-metal.", "The remaining notes are on the crystal's structure and ground state.", "The crystal's relaxation began in space group R-3m with 18 atoms in the primitive cell, and didn't keep that symmetry.", "The magnetic order is undecided, since the lowest states are too close to rank with confidence.", "The ground state's Fermi level lies about 0.5 eV above a gap of about 0.4 eV, with 1 electron between them for every 18 atoms."]}, "run_times": {"this_property": ["HSE06 single point with band energies, 2 runs (18 atoms, 60 k-points, bands at 7 k-points, spin-polarised): 2.6 to 3.0 min each on 16 vCPUs (Intel Xeon).", "PBEsol+U single point, 2 runs (18 atoms, 2×2×2 k-mesh, spin-polarised): 10 to 14 s each on 4 vCPUs (Intel Xeon).", "PBEsol+U search for the lowest filling of the orbitals (18 atoms, 2×2×2 k-mesh, spin-polarised, light settings): 67 s on 4 vCPUs (Intel Xeon).", "Together these used 95 vCPU-minutes."]}}